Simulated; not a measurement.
{"formula": "RbK2VSe4", "space_group": "I-42m", "property": "orbital make-up of the electronic states", "method": {"name": "r²SCAN+rVV10, with Löwdin's projections of the states", "program": "our DFT code", "known_error": "In our tests on 61 crystals, our DFT code and VASP agreed within 0.05 eV on a centre and 1 point on a share nine times in ten, but another choice of orbitals often changes a share by 10 to 60% of itself, and typically moves a centre by 0.1 eV, or by 0.3 for an early metal's d and 0.7 for a metal's p."}, "notes": ["Our DFT code projects the states on free atoms' orbitals, made orthogonal by Löwdin's method, and our own script averages over energy, so counts and shares are approximate.", "A shell's centre is the mean energy of the middle 80% of its filled states, over all its element's atoms, and its marks are the means around their 10% and 90% points. Its count includes its share of the bonds, so a formally empty shell has one too.", "Energies are from the valence-band top, and states are counted down to −17 eV. A shell may have gaps between its marks, so its centre is a mean and needn't be a level. Weight in a distant band can pull a mark far out, and the centre too.", "The shares of the highest filled and the lowest empty state are means over any states that are degenerate with them. Those within 0.3 eV can differ, since a flatter band nearby can outweigh that state.", "The rest of the states lies in shells that aren't named, such as most elements' outer s, or in no orbital, as between the atoms. Most metals' empty p shells aren't projected on, so their neighbours' counts and shares take in part of that weight.", "These states are calculated without spin–orbit coupling, which would split Rb 4p and Se 4p.", "The remaining notes are on the crystal's structure and ground state.", "The gap in r²SCAN+rVV10 is typically 20 to 30% too narrow, by our tests."], "structure": {"cell": {"a": 7.846, "c": 8.15}, "sites": [["Rb", "2a", 0, 0, 0], ["K", "4c", 0, 0.5, 0], ["V", "2b", 0, 0, 0.5], ["Se", "8i", 0.1689, 0.1689, 0.3386]], "relaxed_in": "r²SCAN+rVV10", "starting_structure": "a calculated one from the Open Quantum Materials Database"}, "values": {"filled_shells": {"Rb 4p": {"electrons_per_atom": 6.0, "centre_eV": -10.49, "lower_mark_eV": -10.9, "upper_mark_eV": -10.3}, "K 3p": {"electrons_per_atom": 6.0, "centre_eV": -13.41, "lower_mark_eV": -13.5, "upper_mark_eV": -13.2}, "V 3d": {"electrons_per_atom": 3.7, "centre_eV": -1.96, "lower_mark_eV": -3.9, "upper_mark_eV": -1.4}, "Se 4p": {"electrons_per_atom": 4.8, "centre_eV": -1.51, "lower_mark_eV": -2.5, "upper_mark_eV": -0.4}}, "shares_within_0.3_eV_of_the_valence_band_top_percent": {"Se 4p": 97, "V 3d": 1, "the rest": 2}, "shares_within_0.3_eV_of_the_conduction_band_bottom_percent": {"V 3d": 71, "Se 4p": 19, "the rest": 11}, "shares_of_the_highest_filled_state_percent": {"Se 4p": 99, "the rest": 1}, "shares_of_the_lowest_empty_state_percent": {"V 3d": 75, "Se 4p": 11, "the rest": 15}}, "ground_state": {"method": "r²SCAN+rVV10", "program": "our DFT code", "energy_above_hull_meV_per_atom": 54, "magnetic_order": "none"}, "notes_on_the_results": {"notes": ["The highest energy at which Rb 4p holds most of the states is −10.23 eV, and the next band begins 7.35 eV above that. The highest energy at which K 3p holds most of the states is −13.28 eV, and the next band begins 1.05 eV above that."]}, "run_times": {"this_property": ["Our DFT code, r²SCAN+rVV10 single point with density of states (8 atoms, 5×5×5 k-mesh, 10×10×10 k-mesh for the density of states): 52 s on 16 vCPUs (Intel Xeon)."]}}